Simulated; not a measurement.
{"formula": "Eu2YbAsCl3", "space_group": "P4/mmm", "property": "magnetic ground state among collinear orders", "method": {"name": "r²SCAN+rVV10", "program": "dft", "known_error": "On compounds whose moments are Eu's in our tests, it told rightly whether a magnet has a net moment or is an antiferromagnet in 40 of 65, gave a net moment to 25 of the 51 antiferromagnets, and gave moments to all 6 that have no magnetic order. Its competing phases and elements may have used any of our builds. Put on one zero, their energies agreed within 0.13 meV per atom in nine of ten, but about one magnetic run in fifty ended in another state."}, "notes": ["The moments are spins alone, and a site's is that within a sphere whose radius is about 0.4 of its atom's shortest bond.", "The values with spin–orbit coupling rest on a further run, with no atom moved and the spins started along c. All the others leave it out.", "The polarisation is averaged over about 0.1 eV.", "r²SCAN can make the volume of a compound of divalent Eu 5% too small. r²SCAN binds trivalent Yb too weakly, by about 0.6 eV for each Yb atom beyond its usual error, and divalent YbCl₂ by 0.4, in our tests against measurement."], "caution": "Some of these results are doubtful; see the notes after them.", "structure": {"cell": {"a": 5.853, "c": 5.765}, "sites": [["Eu", "2e", 0, 0.5, 0.5], ["Yb", "1a", 0, 0, 0], ["As", "1b", 0, 0, 0.5], ["Cl", "1d", 0.5, 0.5, 0.5], ["Cl", "2f", 0, 0.5, 0]], "relaxed_in": "r²SCAN+rVV10", "starting_structure": "a calculated one from the Open Quantum Materials Database"}, "values": {"magnetic_order": "ferromagnetic", "kind_of_order_is_decided_in_this_method": true, "net_moment_μB_per_formula_unit": 14.0, "magnetisation_T": 0.83, "site_moments_μB": {"Eu": 6.81, "Yb": -0.03, "As": -0.08}, "spin_polarisation_at_fermi_level_percent": 95, "whole_band_gap_of_the_insulating_spin_eV": 0.38, "with_spin_orbit": {"sizes_of_spin_moments_μB": {"Eu": 6.78}, "net_spin_moment_μB_per_formula_unit": 14.0}, "without_it_on_the_same_k_points": {"sizes_of_spin_moments_μB": {"Eu": 6.81}, "net_spin_moment_μB_per_formula_unit": 14.0}, "list_of_orders": [{"order": "parallel spins", "energy_meV_per_magnetic_atom": 0}, {"order": "spins opposed in none of the Eu–Eu pairs at 4.14 Å, all at 5.77 Å and none at 5.85 Å", "energy_meV_per_magnetic_atom": 5.5}, {"order": "spins opposed in 1/4 of the Eu–Eu pairs at 4.14 Å, none at 5.77 Å and half at 5.85 Å", "energy_meV_per_magnetic_atom": 10.1}, {"order": "spins opposed in half of the Eu–Eu pairs at 4.14 Å, none at 5.77 Å and half at 5.85 Å", "energy_meV_per_magnetic_atom": 14.5}, {"order": "spins opposed in half of the Eu–Eu pairs at 4.14 Å, all at 5.77 Å and all at 5.85 Å", "energy_meV_per_magnetic_atom": 18.3}]}, "ground_state": {"method": "r²SCAN+rVV10", "program": "dft", "energy_above_hull_meV_per_atom": 50}, "notes_on_the_results": {"notes": ["By their coarse meshes of k-points, the list's energies can be several meV off.", "The pairs that Cl bridges at over 140° are Eu–Cl–Eu at 5.77 Å (180°) and 5.85 Å (180°).", "This is the lowest state found from nine collinear starts. The list's distances and energies, per Eu, are from rougher runs with fewer k-points, on the structure relaxed from parallel spins. With the full k-points, and relaxed only where that promised a gain, the best other state lies 5.9 meV per Eu higher. The list leaves out further states, from +16.2 up.", "It is a half-metal, with its gap in the minority spin. The polarisation's average reaches an edge of that gap, so the polarisation isn't a half-metal's 100% in the other spin, and the crystal may only be near one. r²SCAN puts europium's and ytterbium's filled 4f states too high, which often closes a gap, and then makes its magnetic order and spin polarisation unreliable. In that functional the crystal's electrons nearly fill whole bands, so the real one may well be a semiconductor.", "Spin–orbit coupling takes the ground state's density of states at the Fermi level from 0.14 to 1.95 per eV per atom. So large a change may come from a sharp peak, and is then unreliable.", "r²SCAN+rVV10 can choose the wrong magnetic order in a metal."]}}